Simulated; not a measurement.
{"material": "amorphous SiO₂/largely crystalline HfO₂ with an oxide layer of V, at 3.6×10¹⁴ cations/cm²", "family": "thinner and thicker dipole layers between amorphous silica and largely crystalline hafnia", "design": {"dopant": "V", "codopant": null, "share": 50, "cations": 4}, "added_cations_1e14_per_cm2": {"V": 3.63}, "method": "Learned potentials made this structure. NEP89 quenched the two films, and PET-MAD relaxed them, and then, with every mass set to 25 u, melted the middle of the stack at 5000 K, held it at 3200 K for 4.5 ps, cooled it to 1400 K in 9 ps and then to 100 K, and relaxed it. r²SCAN at 500 eV (PAW, Γ point, dipole correction) then relaxed it for up to 12 steps, towards 0.12 eV/Å. Atoms tagged 0 stayed where the potentials put them, and those tagged 2 moved as one body. The undoped stacks' and crystalline oxides' values were calculated beforehand in the DFT code, with the same PAW files. A threshold shift is the vacuum step of a blank, which is the same stack with a layer of HfO₂, less this stack's. The blank's layer has as many cations as this one. What HSE06 adds to the blank is taken from a blank with eight. No cell was tested for whether bonds still join the silica to the hafnia.", "check_against_measurements": "At this dose the method failed its check. With La, Al and Y, mean shifts from the blank were 0.165 V off, where predicting no shift gives 0.166, though the three came out in the measured order. From the stack with no layer, which wasn't the check's zero, they were 0.05 V off. The measured values were interpolated or scaled from other doses, and the other elements and quantities are unchecked at this one. No measured shift was compared for V.", "limits": "There is no silicon channel, gate metal or fixed charge, and the layer was put at the interface by hand. The potentials have no explicit long-range electrostatics. PET-MAD's energies favour large dipoles more than r²SCAN's do, so it probably exaggerates differences between layers. The slab's free faces can set its gap. The melt's height is fixed by an assumed volume for each oxide, which the added thickness mostly repeats.", "note": "This is one small glass. Its step scatters from glass to glass by 0.6 to 1.2 V, depending on the layer, so only the mean of many is a prediction. A state's shares are as the DFT code divides it among the atoms, and another division would give other shares.", "zero_of_the_shifts": "The blank only adds HfO₂ to HfO₂, which should shift nothing, yet its vacuum step lies 0.21 ± 0.05 V from that of the stack with no layer, for an unknown cause. So the zero of these shifts is unsure by about that much, and those from the blank were mostly more negative than the measured ones. This layer's mean shift is negative from the blank and positive from the stack with no layer, so the calculation doesn't show which way it moves a threshold.", "threshold_shift_of_all_cells_V": {"mean": -0.183, "standard_error": 0.064, "cells": 127, "mean_from_the_stack_with_no_layer": 0.032}, "r2SCAN": {"vacuum_step_hafnia_less_silica_eV": -0.018, "slab_gap_eV": 1.646, "highest_filled_state_shares": {"O": 0.95, "Si": 0.0, "Hf": 0.05, "V": 0.0}, "lowest_empty_state_shares": {"O": 0.27, "Si": 0.0, "Hf": 0.02, "V": 0.7}, "threshold_shift_V": -0.743, "largest_force_left_eV_per_angstrom": 0.048, "dopants": {"V": {"effective_coordination_number": 4.23, "oxygen_bond_angstrom": 1.759, "share_of_its_oxygens_on_Si": 0.24, "share_of_its_oxygens_on_Hf": 0.71}}, "Si_O_Si_bridges": 45, "oxygens_on_one_Si": 6, "O_O_bonds": 0}, "structure_from_the_learned_potentials": {"cell_angstrom": [10.5, 10.5, 28.0], "elements": "O Si O O O Si Si Si Si O O Si O O Si O O Si O O O Si O O O O O Si Si Si O O O O O Si O Si O Si O O O Si Si O O O Si Si O O Si O Si O O O O O O Si O O Si O O O O O O Si Hf O O Hf O Hf O Hf O O Hf O Hf O O O O O Hf Hf Hf O O Hf O O O Hf O Hf O Hf O O O O Hf Hf Hf Hf O Hf O O O Hf O O O O O Hf O Hf O O O O Hf O O O O Hf O O O O O Hf O O O V O O O O V V O O O O V O", "tags": "00010110100001111010110111100011010001011100000110011110100001100101011122221121112222111111222122112222111122111222211221212211111221112122221111111111111111", "positions_angstrom": [[9.705, 2.914, 5.141], [5.353, 4.503, 6.552], [2.316, 9.972, 5.666], [6.358, 3.598, 10.336], [0.91, 6.389, 7.482], [10.347, 6.513, 10.885], [4.682, 1.288, 13.251], [0.956, 6.766, 5.882], [1.784, 7.16, 12.685], [6.154, 0.969, 7.748], [7.594, 1.298, 5.579], [10.492, 2.656, 8.292], [0.578, 3.699, 7.196], [7.42, 8.799, 9.733], [5.029, 2.782, 10.736], [1.071, 6.932, 9.869], [2.24, 10.198, 10.226], [9.18, 1.547, 5.918], [5.39, 10.154, 10.004], [6.654, 5.392, 6.173], [1.51, 3.328, 11.344], [2.63, 9.966, 11.819], [1.204, 1.643, 8.669], [1.52, 0.302, 12.718], [6.763, 3.193, 16.962], [5.485, 1.976, 12.044], [10.111, 5.002, 11.489], [7.882, 5.614, 7.178], [3.874, 9.891, 6.202], [2.011, 6.292, 8.667], [0.234, 7.357, 12.2], [6.396, 6.28, 9.827], [5.508, 2.968, 6.035], [2.387, 5.773, 12.068], [10.183, 0.298, 5.568], [0.75, 9.684, 6.131], [4.953, 0.424, 5.5], [7.645, 7.268, 9.422], [9.308, 1.839, 7.516], [2.564, 4.532, 11.031], [10.179, 0.102, 10.024], [4.012, 3.916, 11.245], [0.666, 5.363, 5.059], [6.073, 1.426, 6.182], [3.725, 6.947, 6.365], [9.153, 5.271, 6.334], [5.13, 4.514, 8.173], [2.426, 4.923, 9.45], [10.412, 3.466, 11.108], [10.303, 4.247, 5.875], [4.221, 5.457, 5.907], [9.944, 3.405, 9.569], [1.041, 0.092, 9.14], [7.746, 0.68, 10.78], [6.335, 4.754, 9.245], [3.804, 10.355, 7.767], [9.702, 2.175, 11.789], [2.442, 7.147, 5.429], [4.506, 8.368, 6.128], [0.769, 9.697, 7.765], [0.193, 8.203, 5.666], [6.797, 9.854, 10.77], [5.682, 1.284, 14.505], [7.91, 7.113, 7.829], [4.909, 0.551, 8.716], [2.656, 8.386, 12.114], [7.689, 4.542, 8.399], [4.412, 1.908, 9.509], [3.37, 6.848, 7.961], [4.037, 10.475, 12.497], [8.95, 6.875, 10.248], [9.302, 0.695, 11.237], [0.767, 6.523, 22.502], [0.759, 2.521, 20.934], [0.767, 5.046, 21.118], [4.265, 1.269, 22.514], [9.502, 6.397, 18.761], [2.649, 10.337, 17.522], [2.517, 5.372, 22.934], [0.622, 2.315, 18.718], [9.478, 10.084, 12.431], [9.598, 8.902, 19.289], [6.015, 3.932, 21.408], [6.017, 0.121, 22.941], [0.764, 1.266, 22.514], [7.763, 10.299, 21.12], [0.687, 0.568, 17.44], [2.566, 1.249, 18.937], [2.395, 8.934, 19.061], [4.368, 6.086, 17.331], [2.564, 4.872, 17.702], [4.361, 2.282, 18.802], [7.766, 6.522, 22.505], [4.262, 7.77, 20.927], [0.765, 10.301, 21.113], [0.131, 7.046, 15.5], [2.514, 2.563, 22.889], [7.76, 2.522, 20.929], [1.661, 7.168, 14.289], [9.394, 10.077, 17.691], [6.018, 7.812, 22.882], [7.765, 1.27, 22.513], [4.266, 10.297, 21.126], [2.515, 3.93, 21.413], [0.122, 8.519, 16.922], [9.342, 1.068, 19.058], [2.342, 0.167, 15.382], [4.288, 3.742, 17.413], [6.015, 9.184, 21.41], [9.514, 9.187, 21.399], [5.984, 10.089, 17.796], [7.28, 1.966, 15.509], [7.668, 8.748, 17.458], [4.266, 6.517, 22.509], [2.509, 7.815, 22.88], [9.508, 2.566, 22.89], [7.761, 7.772, 20.92], [0.688, 7.43, 18.747], [2.485, 6.367, 19.139], [9.516, 5.377, 22.932], [4.265, 5.046, 21.119], [7.152, 5.758, 17.216], [9.516, 7.817, 22.87], [4.173, 7.54, 18.819], [4.262, 2.518, 20.929], [2.514, 9.183, 21.405], [6.116, 1.153, 19.113], [2.448, 3.683, 19.308], [9.497, 3.577, 19.31], [7.644, 0.719, 17.079], [7.752, 7.265, 18.823], [9.517, 0.122, 22.93], [6.016, 5.37, 22.933], [0.703, 2.313, 14.652], [5.914, 8.846, 19.341], [7.841, 2.446, 18.726], [2.511, 0.12, 22.933], [4.301, 8.91, 17.316], [7.765, 5.049, 21.117], [0.768, 7.771, 20.916], [6.012, 2.563, 22.884], [9.514, 3.934, 21.413], [9.298, 2.647, 16.928], [3.336, 2.128, 13.74], [8.068, 0.082, 14.603], [5.796, 5.023, 17.854], [6.914, 9.253, 12.313], [4.413, 0.882, 17.272], [9.043, 8.09, 14.37], [1.147, 3.512, 17.06], [1.914, 1.221, 14.18], [8.323, 9.376, 13.511], [5.902, 6.286, 19.211], [1.273, 6.326, 16.985], [10.014, 5.102, 15.408], [6.073, 3.761, 19.267], [10.035, 3.402, 15.61], [8.696, 3.016, 14.544]]}, "structure_after_r2SCAN": {"cell_angstrom": [10.5, 10.5, 28.0], "elements": "O Si O O O Si Si Si Si O O Si O O Si O O Si O O O Si O O O O O Si Si Si O O O O O Si O Si O Si O O O Si Si O O O Si Si O O Si O Si O O O O O O Si O O Si O O O O O O Si Hf O O Hf O Hf O Hf O O Hf O Hf O O O O O Hf Hf Hf O O Hf O O O Hf O Hf O Hf O O O O Hf Hf Hf Hf O Hf O O O Hf O O O O O Hf O Hf O O O O Hf O O O O Hf O O O O O Hf O O O V O O O O V V O O O O V O", "tags": "00010110100001111010110111100011010001011100000110011110100001100101011122221121112222111111222122112222111122111222211221212211111221112122221111111111111111", "positions_angstrom": [[9.705, 2.914, 5.141], [5.353, 4.503, 6.552], [2.316, 9.972, 5.666], [6.335, 3.557, 10.354], [0.91, 6.389, 7.482], [10.325, 6.464, 10.856], [4.442, 1.112, 13.178], [0.956, 6.766, 5.882], [1.65, 7.086, 12.736], [6.154, 0.969, 7.748], [7.594, 1.298, 5.579], [10.492, 2.656, 8.292], [0.578, 3.699, 7.196], [7.448, 8.731, 9.854], [4.99, 2.773, 10.779], [1.062, 6.922, 9.868], [2.172, 10.022, 10.101], [9.18, 1.547, 5.918], [5.363, 10.076, 9.931], [6.654, 5.392, 6.173], [1.493, 3.279, 11.304], [2.466, 9.853, 11.703], [1.204, 1.643, 8.669], [1.318, 0.27, 12.439], [6.04, 3.034, 16.708], [5.327, 1.966, 12.124], [10.12, 4.968, 11.51], [7.882, 5.614, 7.178], [3.874, 9.891, 6.202], [2.011, 6.292, 8.667], [0.129, 7.339, 12.169], [6.374, 6.246, 9.823], [5.508, 2.968, 6.035], [2.295, 5.728, 12.086], [10.183, 0.298, 5.568], [0.75, 9.684, 6.131], [4.953, 0.424, 5.5], [7.629, 7.224, 9.427], [9.308, 1.839, 7.516], [2.524, 4.513, 11.028], [10.126, 0.098, 10.022], [3.992, 3.948, 11.228], [0.666, 5.363, 5.059], [6.073, 1.426, 6.182], [3.725, 6.947, 6.365], [9.153, 5.271, 6.334], [5.13, 4.514, 8.173], [2.4, 4.916, 9.444], [10.392, 3.44, 11.091], [10.303, 4.247, 5.875], [4.221, 5.457, 5.907], [9.945, 3.439, 9.543], [0.981, 0.083, 9.124], [7.672, 0.679, 10.708], [6.332, 4.714, 9.257], [3.804, 10.355, 7.767], [9.635, 2.164, 11.718], [2.442, 7.147, 5.429], [4.506, 8.368, 6.128], [0.769, 9.697, 7.765], [0.193, 8.203, 5.666], [6.734, 9.85, 10.751], [5.379, 0.819, 14.421], [7.91, 7.113, 7.829], [4.909, 0.551, 8.716], [2.516, 8.324, 12.189], [7.689, 4.542, 8.399], [4.408, 1.879, 9.542], [3.37, 6.848, 7.961], [3.876, 10.406, 12.255], [8.939, 6.731, 10.172], [9.214, 0.681, 11.223], [-0.187, 6.213, 22.198], [-0.195, 2.211, 20.63], [-0.187, 4.736, 20.814], [3.311, 0.959, 22.21], [8.565, 6.102, 18.447], [1.716, 10.035, 17.274], [1.563, 5.062, 22.63], [-0.326, 2.003, 18.405], [9.254, 10.122, 12.475], [8.634, 8.595, 18.94], [5.06, 3.622, 21.104], [5.063, -0.19, 22.637], [-0.191, 0.956, 22.21], [6.809, 9.989, 20.816], [-0.202, 0.287, 17.093], [1.614, 0.939, 18.673], [1.466, 8.625, 18.789], [3.477, 5.806, 17.052], [1.735, 4.594, 17.46], [3.416, 1.982, 18.515], [6.812, 6.212, 22.201], [3.308, 7.46, 20.623], [-0.189, 9.991, 20.809], [-0.386, 6.806, 15.187], [1.56, 2.252, 22.584], [6.806, 2.212, 20.624], [1.389, 7.004, 14.316], [8.5, 9.8, 17.321], [5.064, 7.502, 22.578], [6.81, 0.96, 22.208], [3.312, 9.987, 20.821], [1.561, 3.62, 21.108], [-0.681, 8.223, 16.613], [8.481, 0.761, 18.752], [1.608, -0.022, 15.108], [3.431, 3.445, 17.114], [5.061, 8.874, 21.106], [8.56, 8.876, 21.094], [5.059, 9.838, 17.473], [6.847, 1.828, 15.391], [6.745, 8.502, 17.094], [3.312, 6.207, 22.205], [1.555, 7.505, 22.575], [8.554, 2.256, 22.586], [6.807, 7.462, 20.616], [-0.246, 7.12, 18.481], [1.595, 6.066, 18.888], [8.562, 5.067, 22.628], [3.31, 4.736, 20.815], [6.214, 5.577, 16.882], [8.562, 7.507, 22.565], [3.266, 7.258, 18.526], [3.308, 2.208, 20.625], [1.56, 8.873, 21.1], [5.148, 0.854, 18.838], [1.526, 3.368, 18.999], [8.564, 3.271, 18.992], [6.76, 0.519, 16.939], [6.846, 7.036, 18.494], [8.562, -0.188, 22.626], [5.061, 5.06, 22.629], [0.322, 2.306, 14.265], [5.001, 8.559, 19.008], [6.914, 2.126, 18.5], [1.556, -0.19, 22.629], [3.368, 8.627, 17.026], [6.811, 4.739, 20.813], [-0.187, 7.461, 20.612], [5.058, 2.253, 22.579], [8.559, 3.624, 21.109], [8.596, 2.325, 16.547], [3.091, 1.9, 13.718], [7.986, -0.194, 14.86], [4.936, 4.753, 17.563], [6.684, 9.372, 12.326], [3.459, 0.607, 16.992], [8.605, 7.853, 14.013], [0.323, 3.235, 16.717], [1.526, 1.146, 13.961], [8.07, 9.347, 13.5], [5.013, 5.983, 18.936], [0.406, 6.001, 16.768], [9.463, 4.869, 14.958], [5.146, 3.464, 18.969], [9.514, 3.186, 15.278], [8.21, 2.726, 14.189]]}, "run_times": ["melt and quench of 2 cells with the learned potential PET-MAD, 64 runs (158 atoms): 4,164 to 5,514 s each on 4 vCPUs (AMD EPYC).", "r²SCAN relaxation, 128 runs (158 atoms): 107 to 878 s each on 16 vCPUs (AMD EPYC, Intel Xeon).", "HSE06 single point, 4 runs (158 atoms): 490 to 1,251 s each on 16 vCPUs (AMD EPYC, Intel Xeon)."]}